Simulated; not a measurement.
{"formula": "Ag2Pu2O7", "space_group": "C2/m", "property": "relaxed structure and formation energy", "method": {"name": "r²SCAN+U (U = 1 eV on Pu)", "program": "dft", "known_error": "On 18 oxides and halides of Np and Pu in our tests, each left out of the fit of its elements' energies, it missed measured formation enthalpies by 0.04 eV per atom on average, but, partly against estimated enthalpies, it put some halides 0.05 to 0.27 too low."}, "notes": ["A learned potential took the relaxation's first steps, and DFT finished it. No distortion of lower symmetry was looked for, except any that an order of spins or orbitals brings, so the crystal may be unstable against one.", "The values with spin–orbit coupling rest on a further run, with no atom moved and the spins started along c. All the others leave it out.", "The hull is built from a list of measured and predicted phases of these elements, in the same method. Most of those were relaxed by a learned potential and then loosely by DFT, which in a few left the potential's cell as it was.", "The energies of the metals with a U, and of O₂, F₂ and Cl₂, each have a shift that is fitted to measured formation enthalpies.", "The density takes Pu's mass number as 244.", "A label such as Ag1 counts that element's sites, in the structure's order.", "The formation energy is relative to fcc Ag, Pu's fitted energy and O₂'s fitted energy.", "Our list of phases has no other structure of this formula, so none was compared.", "The moments on plutonium are the spins alone, without the orbital moment, which opposes the spin and is usually as large or larger. The real moments on plutonium, and their order, may be quite different, or they may vanish.", "Plutonium has no stable isotope, so this crystal is radioactive.", "Its gap is called direct or indirect in the zone of the magnetic cell, which is twice as large as the crystal's primitive cell and folds its bands.", "The formation energy isn't corrected for spin–orbit coupling.", "In our tests on NpO₂ and PuO₂, the gap in r²SCAN+U was 0.9 to 1.4 eV too narrow (against the measured gaps in McCleskey et al., J. Appl. Phys. 113, 013515, 2013).", "With spin–orbit coupling a gap in r²SCAN+U is usually too narrow, so it needn't be nearer the real one than the gap without.", "r²SCAN+U can choose the wrong magnetic order, or give one to a crystal that really has none."], "caution": "Some of these results are doubtful; see the notes after them.", "values": {"formation_energy_eV_per_atom": -1.955, "energy_above_hull_meV_per_atom": 99, "band_gap_eV": 1.05, "gap_is_direct": true, "least_direct_gap_eV": 1.05, "density_g_per_cm3": 8.56, "volume_Å3_per_atom": 14.39, "magnetic_order": "antiferromagnetic", "kind_of_order_is_decided_in_this_method": true, "net_moment_μB_per_formula_unit": 0.0, "band_gap_with_spin_orbit_eV": 0.74, "dimensions_of_bonding": 3, "is_polar": false, "nearest_neighbours_Å": {"Pu–O": 1.84, "Ag–O": 2.29}, "neighbours": {"Ag1": "6 O (4 at 2.34 and 2 at 2.81 Å) [AgO₆ octahedron, uneven bonds, angles 76 to 104°]", "Ag2": "8 O (2 at 2.29, 2 at 2.63 and 4 at 2.84 Å, the nearest two 180° apart)", "Ag3": "8 O (6 at 2.44 to 2.56 and 2 at 2.98 Å)", "Pu1": "6 O (2 at 1.87, 2 at 2.01 and 2 at 2.14 Å) [PuO₆ octahedron, uneven bonds, angles 81 to 99°]", "Pu2": "7 O (2 at 1.84 to 1.88 and 5 at 2.36 to 2.53 Å, the nearest two 177° apart)", "O1 and O4": "1 Pu at 1.84 to 1.87 Å and 3 Ag (2 at 2.34 to 2.49 and 1 at 2.81 to 2.84 Å)", "O2": "3 Pu (2 at 2.14 and 1 at 2.44 Å, the nearest two 140° apart) and 1 Ag at 2.63 Å", "O3": "1 Pu at 1.88 Å and 3 Ag (1 at 2.29 and 2 at 2.56 Å)", "O5": "3 Pu (1 at 2.01, 1 at 2.36 and 1 at 2.53 Å) and 1 Ag at 2.98 Å"}, "shortest_distances_of_other_pairs_Å": {"Ag–Pu": 3.44, "Pu–Pu": 3.65, "Ag–Ag": 3.88}, "lowest_mixture_of_other_formulas": [{"formula": "PuO2", "space_group": "Fm-3m", "share_of_atoms": 0.545, "formation_energy_eV_per_atom": -3.613, "structure_is_from": "the Materials Project"}, {"formula": "AgO", "space_group": "P2_1/c", "share_of_atoms": 0.364, "formation_energy_eV_per_atom": -0.23, "structure_is_from": "the Materials Project"}, {"formula": "O2", "share_of_atoms": 0.091}], "energy_above_that_mixture_meV_per_atom": 99}, "structure": {"cell": {"a": 12.687, "b": 8.051, "c": 6.632, "beta": 110.8}, "sites": [["Ag", "2a", 0, 0, 0], ["Ag", "2b", 0, 0.5, 0], ["Ag", "4h", 0, 0.2503, 0.5], ["Pu", "4e", 0.25, 0.25, 0], ["Pu", "4i", 0.2592, 0, 0.5475], ["O", "4i", 0.1045, 0, 0.4518], ["O", "4i", 0.2826, 0, 0.9287], ["O", "4i", 0.4169, 0, 0.6316], ["O", "8j", 0.0945, 0.2097, 0.8874], ["O", "8j", 0.2498, 0.2852, 0.7002]], "relaxed_in": "r²SCAN+U (U = 1 eV on Pu)", "before_relaxation": {"source": "a guess, made by putting other elements into another crystal's structure, and relaxing or resizing it with learned potentials", "space_group": "C2/m", "cell": {"a": 12.862, "b": 7.856, "c": 6.692, "beta": 110.83}, "sites": [["Ag", "2a", 0, 0, 0], ["Ag", "2b", 0, 0.5, 0], ["Ag", "4h", 0, 0.2491, 0.5], ["Pu", "4e", 0.25, 0.25, 0], ["Pu", "4i", 0.2585, 0, 0.544], ["O", "4i", 0.105, 0, 0.4456], ["O", "4i", 0.2848, 0, 0.9153], ["O", "4i", 0.4144, 0, 0.6315], ["O", "8j", 0.0956, 0.2077, 0.8902], ["O", "8j", 0.2458, 0.2903, 0.6903]]}}, "notes_on_the_results": {"notes": ["Through its 6 O, Ag1 shares edges with 6 Ag, and corners with 6 Pu. Through their 8 O, Ag2 and Ag3 each share edges with 6 Ag and 6 Pu. Through its 6 O, Pu1 shares edges with 4 Ag and 2 Pu, and corners with 2 Ag and 4 Pu (Pu–O–Pu 140 to 141°). Through its 7 O, Pu2 shares edges with 5 Ag and 4 Pu, and corners with 1 Ag and 2 Pu.", "Occupations of the f shells' natural orbitals, out of 1 for each spin, with U = 1 eV on Pu: Pu1, majority 0.99, 0.60, 0.51, 0.36, 0.30, 0.25, 0.22 and minority 0.49, 0.32, 0.25, 0.22, 0.19 × 2, 0.01; Pu2, majority 0.99 × 2, 0.97, 0.62, 0.27, 0.26, 0.08 and minority 0.41, 0.17 × 2, 0.06, 0.03, 0.02, 0.01. These 5f orbitals are found without spin–orbit coupling, which would mix them, so the real states are combinations of them.", "The electrons with a U may settle in several states, and this is the lowest that a search found in this cell.", "Its band edges weren't searched for again with spin–orbit coupling, so its gap with that may be too wide."]}, "run_times": {"relaxation_and_ground_state": ["The learned potential PET-OMat, first guess at the structure, which DFT may not use (22 atoms): 7 s on 4 vCPUs (AMD EPYC).", "r²SCAN+U single point, 3 runs (22 atoms): from 82 s (60 k-points, light settings) to 2.0 min (30 k-points, spin-polarised) on 4 vCPUs (Intel Xeon), summing to 5.0 min.", "r²SCAN+U single point, 23 runs (spin-polarised): from 23 s (22 atoms, 64 k-points, light settings) to 3.0 min (44 atoms, 72 k-points) on 16 vCPUs (Intel Xeon), summing to 32 min.", "r²SCAN+U search for the lowest filling of the orbitals, 2 runs (spin-polarised, light settings): 65 s (44 atoms, 4 k-points) and 1.7 min (22 atoms, 8 k-points) on 4 vCPUs (Intel Xeon).", "r²SCAN+U relaxation (22 atoms, 64 k-points, spin-polarised, 10 steps): 4.3 min on 16 vCPUs (Intel Xeon).", "r²SCAN+U single point with band energies, 3 runs (44 atoms, spin-polarised): from 69 s (15 k-points, bands at 9 k-points) to 6.1 min (72 k-points, bands at 50 k-points) on 16 vCPUs (Intel Xeon), summing to 10 min.", "r²SCAN+U+SOC single point with band energies (44 atoms, 15 k-points, bands at 9 k-points): 19 min on 16 vCPUs (Intel Xeon).", "Together these used 18 vCPU-hours."]}}